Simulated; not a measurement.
{"formula": "Au2SnS3", "space_group": "Cmc2_1", "property": "electric field gradients and quadrupole couplings", "method": {"name": "r²SCAN+rVV10", "program": "dft", "known_error": "These runs use's own PAW data, which differ from the ground state's."}, "notes": ["The gradients are for atoms at rest. Vzz is the tensor's principal value of largest size. A coupling is the size of eQVzz/h, for the isotope's tabulated quadrupole moment Q (Stone, IAEA, INDC(NDS)-0833, 2021). A site's number counts its element's sites in the structure's order.", "Spin–orbit coupling is left out, which can move the gradients at and beside Au and Sn. In our tests it moved some heavy elements' by next to nothing, and Bi's in Bi₂Se₃ by over half.", "The remaining notes are on the crystal's structure and ground state.", "The gap in r²SCAN+rVV10 is typically 20 to 30% too narrow, by our tests."], "caution": "The crystal's structure or ground state is in some doubt; see the notes after the results.", "structure": {"cell": {"a": 11.494, "b": 8.135, "c": 6.391}, "sites": [["Au", "8b", 0.1495, 0.0057, 0], ["Sn", "4a", 0, 0.3532, 0.3381], ["S", "4a", 0, 0.3658, 0.7202], ["S", "8b", 0.1757, 0.2013, 0.2564]], "relaxed_in": "r²SCAN+rVV10", "starting_structure": "a calculated one from the Alexandria database"}, "values": {"sites": {"Au": {"Vzz_1e21_V_per_m2": -47.9, "asymmetry": 0.29, "Vzz_axis": "towards a neighbouring S", "isotope": "197Au", "quadrupole_coupling_size_MHz": 633, "highest_NQR_line_MHz": 321}, "Sn": {"Vzz_1e21_V_per_m2": 6.2, "asymmetry": 0.22}, "S1": {"Vzz_1e21_V_per_m2": -16.9, "asymmetry": 0.53, "isotope": "33S", "quadrupole_coupling_size_MHz": 28.4, "highest_NQR_line_MHz": 14.8}, "S2": {"Vzz_1e21_V_per_m2": 9.03, "asymmetry": 0.47, "isotope": "33S", "quadrupole_coupling_size_MHz": 15.1, "highest_NQR_line_MHz": 7.84}}}, "ground_state": {"method": "r²SCAN+rVV10", "program": "dft", "energy_above_hull_meV_per_atom": 94, "magnetic_order": "none"}, "notes_on_the_results": {"notes": ["By Löwdin's projections in the DFT code, Au's d orbitals hold 9.69 electrons, and dxy + dx²−y² − (dxz + dyz)/2 − dz² is +0.23, with z along the axis of Vzz. These counts move charge from anions to cations, so they compare only between sites with like neighbours, and to about 0.03 electron. A positive imbalance makes Vzz more positive, but uneven p orbitals, which aren't counted, often outweigh it.", "The gradient at Au is less sure than the known error says. Those of linear gold(I) were 11 to 38% too small, and those of square-planar gold(III) up to 1.9 mm/s off, most of all where the measured one is near zero.", "The remaining notes are on the crystal's structure and ground state.", "The crystal's relaxation moved far from the starting structure.", "Learned potentials relaxed some other structures of this formula and put them higher, and DFT didn't calculate them, so one may still be lower."]}, "run_times": {"this_property": ["r²SCAN+rVV10 single point with electric field gradients (12 atoms, 144 k-points): 40 s on 4 vCPUs (Intel Xeon).", "r²SCAN+rVV10 single point (12 atoms, 144 k-points): 42 s on 4 vCPUs (AMD EPYC).", "Together these used 5.5 vCPU-minutes."]}}